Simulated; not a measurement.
{"formula": "Cs2TlCaCl5", "space_group": "P4/mmm", "property": "spin–orbit splittings at the band edges", "method": {"name": "r²SCAN with spin–orbit coupling", "program": "dft", "known_error": "In our tests on 11 semiconductors with no atom heavier than tellurium, r²SCAN's split-off energies were typically 5% under the measured ones (in Carrier and Wei, arXiv:cond-mat/0403409), while its gaps are usually too narrow, and its spin splittings have had only one test against measurement (Sakano et al., arXiv:1205.3005)."}, "notes": ["The bands, and so the gap, were made self-consistent with spin–orbit coupling, with no atom moved.", "The crystal has an inversion, which with time reversal keeps every level twofold, so no band's spins are split.", "The remaining notes are on the crystal's structure and ground state.", "Without spin–orbit coupling, the gap in r²SCAN+rVV10 of a halide of Tl or Pb is typically about 10% too narrow.", "With spin–orbit coupling a gap in r²SCAN+rVV10 is usually too narrow, so it needn't be nearer the real one than the gap without."], "structure": {"cell": {"a": 5.219, "c": 11.706}, "sites": [["Cs", "2g", 0, 0, 0.2851], ["Tl", "1c", 0.5, 0.5, 0], ["Ca", "1d", 0.5, 0.5, 0.5], ["Cl", "1a", 0, 0, 0], ["Cl", "2e", 0, 0.5, 0.5], ["Cl", "2h", 0.5, 0.5, 0.2653]], "relaxed_in": "r²SCAN+rVV10", "starting_structure": "a calculated one from the Alexandria database"}, "values": {"r²SCAN_gap_without_the_coupling_eV": 3.97, "r²SCAN_gap_with_the_coupling_eV": 3.66, "valence_top_at": "R", "conduction_bottom_at": "R", "valence_spin_splitting_meV": 0, "valence_spin_splitting_coefficient_α_eV_Å": 0, "conduction_spin_splitting_meV": 0, "conduction_spin_splitting_coefficient_α_eV_Å": 0}, "ground_state": {"method": "r²SCAN+rVV10", "program": "dft", "energy_above_hull_meV_per_atom": 60, "magnetic_order": "none"}, "notes_on_the_results": {"notes": ["Without the coupling, neither edge is a threefold level that lies clear of the other bands, so no split-off energy is given."]}, "run_times": {"this_property": ["r²SCAN single point, 2 runs (9 atoms): 7 s (32 k-points) and 11 s (128 k-points) on 4 vCPUs (Intel Xeon).", "r²SCAN single point with band energies, 3 runs (9 atoms, 32 k-points): from 8 s (bands at 14 k-points) to 13 s (bands at 43 k-points) on 4 vCPUs (Intel Xeon), summing to 29 s.", "r²SCAN+SOC single point with band energies (9 atoms, 32 k-points, with a search for the band edges over many further k-points): 13 s on 16 vCPUs (Intel Xeon).", "Together these used 6.6 vCPU-minutes."]}}